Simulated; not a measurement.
{"formula": "MnGa2TeSe3", "space_group": "P1", "property": "surface energy and band edges", "of": {"face": "(0 1 -1)", "terminations": ["Se, with Ga at 0.52 Å beneath it as cut", "Se, with Mn at 0.60 Å beneath it as cut"]}, "method": {"name": "r²SCAN+rVV10 on a slab", "program": "dft"}, "notes": ["The cut breaks 2.8 Ga–Se (2.42 Å) and 2.8 Mn–Se (2.53 Å) bonds per nm², for the two new faces together.", "The slab's two sides differ, so its energy and stress are their means, and any pair of numbers is in the order of the terminations.", "The slab is bare and stoichiometric. A learned potential (PET-OMat) chose its cut.", "The values leave out spin–orbit coupling.", "The remaining notes are on the crystal's structure and ground state.", "Without a U, the gap in r²SCAN+rVV10 of a compound with moments on an open d shell can be several times too narrow.", "r²SCAN+rVV10 can choose the wrong magnetic order, or give one to a crystal that really has none."], "caution": "Some of these results are doubtful; see the notes after them.", "values": {"mean_surface_energy_J_per_m2": null, "ionisation_energy_eV": null, "electron_affinity_eV": null}, "structure": {"cell": {"a": 5.723, "b": 5.824, "c": 6.787, "alpha": 113.96, "beta": 114.34, "gamma": 90.85}, "sites": [["Mn", "1a", 0, 0, 0], ["Ga", "1a", 0.5281, 0.4875, 0.012], ["Ga", "1a", 0.7842, 0.2587, 0.5209], ["Te", "1a", 0.3974, 0.8602, 0.2925], ["Se", "1a", 0.156, 0.1219, 0.7491], ["Se", "1a", 0.626, 0.6048, 0.7459], ["Se", "1a", 0.9085, 0.3944, 0.2776]], "relaxed_in": "r²SCAN+rVV10", "starting_structure": "a calculated one from the Open Quantum Materials Database", "slab": {"atoms": 56, "thickness_A": 20.4, "surface_cell": {"a": 6.92, "b": 10.62, "gamma": 78.3}}}, "ground_state": {"method": "r²SCAN+rVV10", "program": "dft", "energy_above_hull_meV_per_atom": 15, "magnetic_order": "antiferromagnetic"}, "notes_on_the_results": {"notes": ["As cut, the slab has an electric field inside, from a polar cut or from charge that passes between its sides, and it wasn't relaxed. Another termination of this face needn't have one. Such a field tilts a slab's levels, and makes its energy depend on its thickness. So its figures are unreliable, and none is given as a value."], "on_the_method": {"known_error": "None applies, since it gives no value."}}, "run_times": {"this_property": ["The learned potential PET-OMat, first guess at the structure, which DFT may not use (14 atoms): 13 s on 4 vCPUs (AMD EPYC).", "The learned potential PET-OMat, screening and relaxations of candidate slabs, 6 runs (at most 96 atoms): from 70 s (1 face) to 4.6 min (14 faces) on 16 vCPUs (AMD EPYC), summing to 13 min.", "r²SCAN+rVV10 single point, 35 runs (spin-polarised): from 14 s (14 atoms, 30 k-points) to 10 min (70 atoms, 40 k-points, cell with vacuum) on 16 vCPUs (AMD EPYC), summing to 1.8 h.", "r²SCAN+rVV10 relaxation in a fixed cell, 2 runs (spin-polarised, cell with vacuum, 10 steps): 74 s (28 atoms, 6 k-points) and 2.7 min (42 atoms, 8 k-points) on 16 vCPUs (AMD EPYC).", "r²SCAN+rVV10 single point with band energies, 2 runs (spin-polarised): 12 s (14 atoms, 24 k-points, bands at 1 k-point) and 3.6 min (42 atoms, 15 k-points, bands at 22 k-points, cell with vacuum) on 16 vCPUs (AMD EPYC).", "HSE06 single point with band energies (14 atoms, 24 k-points, bands at 5 k-points, spin-polarised): 89 s on 16 vCPUs (AMD EPYC).", "HSE06 single point (28 atoms, 6 k-points, spin-polarised, cell with vacuum): 3.8 min on 16 vCPUs (AMD EPYC).", "Together these used 36 vCPU-hours.", "These runs were for 10 cuts of its faces together."]}}